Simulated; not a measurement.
{"formula": "Fe2Pt3Cu2", "space_group": "Cmmm", "property": "relaxed structure and formation energy", "method": {"name": "r²SCAN", "program": "our DFT code", "known_error": "On magnetic metals in our tests, it missed measured formation enthalpies by 0.08 eV per atom and volumes by 2% on average. Its competing phases and elements may have used any of our builds. Put on one zero, their energies agreed within 0.13 meV per atom in nine of ten, but about one magnetic run in fifty ended in another state."}, "notes": ["A learned potential took the relaxation's first steps, and DFT finished it. No distortion of lower symmetry was looked for, except any that an order of spins or orbitals brings, so the crystal may be unstable against one.", "The values with spin–orbit coupling rest on a further run, with no atom moved and the spins started along c. All the others leave it out. In our tests on six compounds, our DFT code and VASP differed by 0.01 eV per atom on average in the coupling's effect on the formation energy.", "The hull is built from a list of measured and predicted phases of these elements, in the same method. Most of those were relaxed by a learned potential and then loosely by DFT, which in a few left the potential's cell as it was.", "In our tests the cohesive energies of 22 transition metals missed by 0.4 eV per atom on average, and a compound carries its elements' errors in proportion.", "The states at the Fermi level are averaged over about 0.1 eV.", "A label such as Pt1 counts that element's sites, in the structure's order.", "The formation energy is relative to ferromagnetic bcc Fe, fcc Pt and fcc Cu.", "Our list of phases has no other structure of this formula, so none was compared.", "r²SCAN puts the magnetic metals Cr, Fe and Co too low in energy beside many of their compounds, so one that has been made can seem unstable, most of all where that element is among its competing phases. In our tests, the formation energies of CoSb, Co₂P, Zr₂Co, HfCo₂, FeGe, FeSi and Cr₃Si lay about 0.1 to 0.2 eV per atom above measured ones, but those of Pt's alloys with Cr or Fe (CrPt₃, FePt, FePt₃ and Fe₃Pt) lay about as far below.", "r²SCAN can give a metal moments that are too large, or that the real one lacks, and can choose the wrong order."], "values": {"formation_energy_eV_per_atom": -0.197, "energy_above_hull_meV_per_atom": 90, "cohesive_energy_eV_per_atom": 5.08, "band_gap_eV": 0.0, "states_at_fermi_level_per_eV_per_atom": 0.55, "unenhanced_sommerfeld_coefficient_mJ_per_K2_per_mol_of_atoms": 1.29, "density_g_per_cm3": 14.47, "volume_Å3_per_atom": 13.51, "magnetic_order": "ferromagnetic", "kind_of_order_is_decided_in_this_method": true, "net_moment_μB_per_formula_unit": 7.29, "formation_energy_with_spin_orbit_eV_per_atom": -0.183, "band_gap_with_spin_orbit_eV": 0.0, "states_at_fermi_level_with_spin_orbit_per_eV_per_atom": 0.57, "dimensions_of_bonding": 3, "is_polar": false, "nearest_neighbours_Å": {"Cu–Cu": 2.34, "Fe–Cu": 2.53, "Pt–Cu": 2.63, "Pt–Pt": 2.7}, "neighbours": {"Fe": "1 Cu at 2.53 Å, 3 Fe (1 at 2.60 and 2 at 2.71 Å) and 8 Pt (4 at 2.70 and 4 at 2.75 Å) [cuboctahedron]", "Pt1": "4 Pt (2 at 2.70 and 2 at 2.71 Å) and 8 Fe at 2.70 Å [cuboctahedron]", "Pt2": "6 Cu (4 at 2.63 and 2 at 2.79 Å), 3 Pt (1 at 2.70 and 2 at 2.71 Å) and 4 Fe at 2.75 Å", "Cu": "4 Cu (2 at 2.34 and 2 at 2.71 Å), 1 Fe at 2.53 Å and 6 Pt (4 at 2.63 and 2 at 2.79 Å)"}, "lowest_mixture_of_other_formulas": [{"formula": "FePt2Cu", "space_group": "I4/mmm", "share_of_atoms": 0.768, "formation_energy_eV_per_atom": -0.327, "structure_is_from": "OQMD"}, {"formula": "Fe3Pt", "space_group": "Pm-3n", "share_of_atoms": 0.125, "formation_energy_eV_per_atom": -0.207, "structure_is_from": "Alexandria"}, {"formula": "PtCu7", "space_group": "Fm-3m", "share_of_atoms": 0.107, "formation_energy_eV_per_atom": -0.088, "structure_is_from": "Alexandria"}], "energy_above_that_mixture_meV_per_atom": 90}, "structure": {"cell": {"a": 3.883, "b": 17.946, "c": 2.715}, "sites": [["Fe", "4i", 0, 0.0726, 0], ["Pt", "2c", 0.5, 0, 0.5], ["Pt", "4j", 0, 0.3495, 0.5], ["Cu", "4i", 0, 0.2138, 0]], "relaxed_in": "r²SCAN", "before_relaxation": {"source": "a calculated one from the Alexandria database", "space_group": "Cmmm", "cell": {"a": 3.924, "b": 18.096, "c": 2.719}, "sites": [["Fe", "4i", 0, 0.0717, 0], ["Pt", "2c", 0.5, 0, 0.5], ["Pt", "4j", 0, 0.3505, 0.5], ["Cu", "4i", 0, 0.2132, 0]]}}, "notes_on_the_results": {"notes": ["The Fe₃Pt in the mixture lies 52 meV per atom below a measured form, which is in space group Pm-3m (COD 1523353)."]}, "run_times": {"relaxation_and_ground_state": ["The learned potential PET-OMat, first guess at the structure, which DFT may not use (7 atoms): 13 s on 4 vCPUs (AMD EPYC).", "Our DFT code, r²SCAN single point, 8 runs (7 atoms): from 11 s (96 k-points, spin-polarised) to 31 s (560 k-points, spin-polarised, light settings) on 4 vCPUs (Intel Xeon), summing to 3.0 min.", "Our DFT code, r²SCAN single point, 15 runs (spin-polarised): from 14 s (14 atoms, 260 k-points, light settings) to 49 s (14 atoms, 480 k-points) on 16 vCPUs, summing to 6.9 min.", "Our DFT code, r²SCAN relaxation, 9 runs (spin-polarised): from 20 s (7 atoms, 960 k-points, 5 steps) to 2.8 min (28 atoms, 120 k-points, 6 steps) on 16 vCPUs, summing to 9.2 min.", "Our DFT code, r²SCAN single point (14 atoms, 288 k-points, spin-polarised, light settings): 26 s on 16 vCPUs (Intel Xeon).", "Our DFT code, r²SCAN single point with band energies (7 atoms, 960 k-points, bands at 372 k-points, spin-polarised): 32 s on 16 vCPUs (Intel Xeon).", "Our DFT code, r²SCAN single point with density of states (7 atoms, 297 k-points, 2,376-point k-mesh for the density of states, spin-polarised): 21 s on 16 vCPUs (Intel Xeon).", "Our DFT code, r²SCAN+SOC single point with density of states (7 atoms, 297 k-points, 2,376-point k-mesh for the density of states): 92 s on 16 vCPUs (Intel Xeon).", "Together these used 5.3 vCPU-hours."]}}